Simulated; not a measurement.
{"about": "The threshold displacement energy is the least kinetic energy that one atom of a crystal has to be given for a defect to be left behind. It decides which ions and electrons damage the crystal in plasma etching, ion implantation and electron microscopy, and it depends strongly on the direction of the kick.", "case": "In, bonded to 4 P, in InP (zinc blende structure), kicked in one direction (random direction 3, along [−1 −0.72 0.65], 11° from pointing at a bonded neighbour)", "series": ["Displacing In, bonded to 4 P, in InP (zinc blende structure), as the kick's direction (indexed in cubic axes) changes", "Displacing an atom A, bonded to 4 X, in crystals AX of the zinc blende structure, with the kick's direction fixed (random direction 3, along [−1 −0.72 0.65], 11° from pointing at a bonded neighbour), as the crystal changes"], "method": "Born–Oppenheimer molecular dynamics in r²SCAN, in VASP (plane waves to 300 eV, the PAW files In_d_GW, P, one mean-value k-point, no spin, and Gaussian smearing of 0.1 eV), in a cell of 144 atoms at the lattice constants of r²SCAN. One atom of the relaxed crystal is given the kick, and our own velocity Verlet integrator moves the atoms on VASP's forces. Friction on the half of the atoms that lie farthest from the kick stands in for the rest of the crystal. A trajectory ends once every atom is back on a site of its own element, though not necessarily its first one, or once the damage has stopped changing. What is left is then relaxed, and counts as damage if an atom is still out of place and the cell lies over 0.5 eV above the perfect one. The kick is raised in strides of 20%, or more while no atom gets far, and the first stride that leaves damage is halved. Where an atom first went over 1.8 bonds and came back, at under two thirds of the threshold, the kicks 9.5% on either side are tried too.", "limits": "The nuclei are classical and start at rest, with no thermal or zero-point motion, which would blur the threshold. The electrons stay in their lowest state without spin, so excited states and doping play no part. The cell as a whole is neutral, though a vacancy and an interstitial in it can take opposite charges. Damage counts as lasting if it's still there at the end, however small the barrier to its healing, so much of it may not survive at room temperature. A stronger kick doesn't always leave more damage, and a narrow window of damage can be missed between the kicks that were tried, or below them.", "tests_of_the_method": "The cell's size, the friction and the rules for ending a trajectory were tested without DFT, on 180 thresholds in eight classical models of Si, diamond, SiC, GaN, CdTe, quartz and MgO, against longer runs in cells of about 4,000 atoms with no friction, and with the damage relaxed in both. Of the thresholds for any damage, 60% were the same and 86% within 20%, but 8% differed by over a factor of 1.5, and those for a vacancy and an interstitial did about as well. In the same models a search in steps of 9.5% found a lower window of damage in a tenth of the cases, a median 30% lower. The PAW files' errors at short range are from two free atoms' energy in r²SCAN, in VASP at 400 eV, less that with all electrons, in PySCF. Of 24 relaxed vacancy–interstitial pairs that were drawn at random (in Al2O3, AlN, GaAs, Ge, MgO, Si3N4, SiC, SiGe, SiO2), and run for 0.5 ps at about 250 K, 24 lasted. ", "lab_check": "In tetrahedral semiconductors this method passed its check against measurements. It sets r²SCAN's least threshold for a vacancy and an interstitial, over 10 to 16 directions, against one study's least threshold for each atom, as measured by irradiation with electrons: Si in Si, 10.4 against 12.9 eV (−19%, Loferski and Rappaport, Phys. Rev. 111, 432 (1958)); Ge in Ge, 9.52 against 14.5 eV (−34%, Loferski and Rappaport, Phys. Rev. 111, 432 (1958)); C in diamond, 31.1 against 35 eV (−11%, Phys. Rev. B 14, 3690 (1976)); C in SiC (3C), 18 against 21 eV (−14%, Limoge, C. R. Physique 9, 370 (2008)); As in GaAs, 10.4 against 10 eV (+4%, Barry et al., IEEE Trans. Nucl. Sci. 37, 1726 (1990)); P in InP, 10.4 against 8 eV (+30%, Massarani and Bourgoin, Phys. Rev. B 34, 2470 (1986)); Ga in GaN, 23.7 against 19 eV (+25%, IEEE Trans. Nucl. Sci. (2002)). The median error is 19%, against a pass mark of 25%. Of the 13 pairs whose measured values differ by a factor of 1.5 or more, 11 are in the right order, against a mark of 80%, and the error in their log ratios is 32% of those ratios' size, against a mark of 50%. Our rule for an empty site was changed after InP's first results had been seen. That is 7 of the 14 atoms that were planned, and the rest were left out for their cost and their little use in chips. Indium in InP wasn't among them, as its two measurements disagree (3 to 4 eV, and 6.7), but our 10.4 eV is at least 55% over both, and with 6.7 the pairs' order would just miss its mark. Our damage may be among any element and has to last only a picosecond or less, whereas a measurement is put down to one element, and sees only defects that last far longer.", "crystal_in_r²SCAN": {"name": "InP (zinc blende structure)", "axes_in_which_directions_are_indexed_Å": {"a": [5.902, 0.0, 0.0], "b": [0.0, 5.902, 0.0], "c": [0.0, 0.0, 5.902]}, "volume_per_atom_Å³": 25.7, "masses_Da": {"In": 114.82, "P": 30.97}, "shortest_distance_between_the_supercell's_images_Å": 17.2, "the_struck_atom's_bonds_Å": {"P": [2.56, 2.56, 2.56, 2.56]}, "the_struck_atom's_Bader_charge": 0.93, "mean_Bader_charges": {"In": 0.93, "P": -0.93}}, "direction": {"name": "random direction 3, along [−1 −0.72 0.65], 11° from pointing at a bonded neighbour", "unit_vector": [-0.719, -0.515, 0.467], "atoms_near_its_line": [{"element": "P", "ahead_Å": 2.51, "aside_Å": 0.49}, {"element": "In", "ahead_Å": 3.5, "aside_Å": 2.27}, {"element": "In", "ahead_Å": 3.64, "aside_Å": 2.04}]}, "threshold_displacement_energy_in_r²SCAN": {"for_any_lasting_damage": {"eV": 16.4, "between_eV": [15.7, 17.2]}, "for_a_vacancy_and_an_interstitial": {"eV": 16.4, "between_eV": [15.7, 17.2]}, "about": "Each is the middle of the two kicks that it lies between. The second needs an empty site: one that is left over when as many sites as possible are each given an atom of their own, within 0.8 of their shortest bond, or 0.65 for an atom of another element that has a nearer site. The second is usually sought up to three times the first, or 153 eV. The first also counts switched bonds and swapped atoms, if they cost over 0.5 eV. Either counts damage among any of the crystal's elements, and not only the struck one."}, "kicks_tried_in_r²SCAN": [{"kick_eV": 6.91, "outcome": "no damage: the crystal healed", "farthest_move_of_the_struck_atom_Å": 1.72, "most_kinetic_energy_of_another_atom_eV": 2.9, "fs": 217, "steps": 53, "drift_in_energy_as_percent_of_the_kick": 2.6}, {"kick_eV": 8.29, "outcome": "no damage: the crystal healed", "farthest_move_of_the_struck_atom_Å": 1.99, "most_kinetic_energy_of_another_atom_eV": 3.6, "fs": 289, "steps": 68, "drift_in_energy_as_percent_of_the_kick": 2.8}, {"kick_eV": 9.95, "outcome": "no damage: the crystal healed", "farthest_move_of_the_struck_atom_Å": 2.35, "most_kinetic_energy_of_another_atom_eV": 4.4, "fs": 697, "steps": 148, "drift_in_energy_as_percent_of_the_kick": 7.9}, {"kick_eV": 11.9, "outcome": "no damage: the crystal healed", "farthest_move_of_the_struck_atom_Å": 2.93, "most_kinetic_energy_of_another_atom_eV": 5.4, "fs": 836, "steps": 183, "drift_in_energy_as_percent_of_the_kick": 0.3}, {"kick_eV": 14.3, "outcome": "no damage: the crystal healed", "farthest_move_of_the_struck_atom_Å": 3.39, "most_kinetic_energy_of_another_atom_eV": 6.7, "fs": 898, "steps": 199, "drift_in_energy_as_percent_of_the_kick": 2.2}, {"kick_eV": 15.7, "outcome": "no damage: the crystal healed, after 2 P atoms had changed places", "farthest_move_of_the_struck_atom_Å": 3.56, "most_kinetic_energy_of_another_atom_eV": 7.4, "fs": 730, "steps": 181, "drift_in_energy_as_percent_of_the_kick": -0.4}, {"kick_eV": 17.2, "outcome": "damage (empty sites: 1 P; atoms between sites or sharing one: 2 P)", "farthest_move_of_the_struck_atom_Å": 3.81, "most_kinetic_energy_of_another_atom_eV": 8.2, "stored_energy_eV": 6.05, "fs": 1075, "steps": 238, "drift_in_energy_as_percent_of_the_kick": -1.4}], "course_of_the_weakest_damaging_kick_in_r²SCAN": {"kick_eV": 17.2, "columns": ["fs", "the struck atom's distance from its site, Å", "its kinetic energy, eV", "the cell's potential energy, eV"], "rows": [[7.21, 0.38, 16.25, 0.91], [11.57, 0.61, 14.3, 2.58], [16.29, 0.83, 10.99, 4.46], [23.48, 1.1, 6.57, 4.3], [33.38, 1.38, 4.35, 4.09], [50.12, 1.8, 3.29, 7.3], [73.48, 2.29, 2.29, 9.91], [110.25, 2.87, 1.04, 11.42], [166.73, 3.41, 0.36, 12.65], [251.06, 3.79, 0.13, 13.41], [370.88, 3.5, 0.92, 11.31], [557.96, 1.48, 1.76, 10.15], [834.49, 1.05, 0.11, 10.6]], "highest_potential_energy": {"eV": 14.0, "as_percent_of_the_kick": 81, "fs": 219.8, "the_struck_atom's_distance_from_its_site_Å": 3.71}, "most_kinetic_energy_of_another_atom": {"element": "P", "eV": 8.24, "fs": 31.8}, "closest_approaches_Å": {"In–In": 2.37, "In–P": 1.9, "P–P": 1.9}, "error_of_the_PAW_files_for_two_free_atoms_that_close_as_percent_of_the_kick": {"In–In": -0.1, "In–P": -0.3, "P–P": -0.3}}, "what_it_leaves_in_r²SCAN": {"kick_eV": 17.2, "the_struck_atom_ends": "on its own site, 0.4 Å from its start", "empty_sites": [{"element": "P", "from_the_struck_atom's_site_Å": 2.56}], "atoms_out_of_place": 2, "those_atoms": [{"atom": "another P (number 57)", "moved_Å": 6.39, "nearest_site": "P", "from_that_site_Å": 1.27, "from_the_nearest_empty_site_or_its_periodic_image_Å": 6.39, "shares_that_site_with_number": 5, "neighbours_Å": [["P", 2.17], ["In", 2.44], ["In", 2.51]]}, {"atom": "another P (number 5)", "moved_Å": 1.1, "nearest_site": "P", "from_that_site_Å": 1.1, "from_the_nearest_empty_site_or_its_periodic_image_Å": 8.32, "shares_that_site_with_number": 57, "neighbours_Å": [["P", 2.17], ["In", 2.46], ["In", 2.48], ["In", 2.94]]}], "atoms_that_took_a_like_atom's_site": 0, "stored_energy_eV": 6.05, "stored_as_percent_of_the_kick": 35}, "energies_by_method": {"about": "Single points in VASP, without spin, on the r²SCAN structures from the kick of 17.2 eV, each less the perfect cell's energy in the same method. They show how far the methods agree on the energies behind the threshold, and aren't thresholds themselves.", "potential_energy_of_its_highest_frame": {"r²SCAN": {"eV": 14.0}, "PBEsol": {"eV": 12.19, "percent_over_r²SCAN": -12.9}, "RPBE": {"eV": 12.71, "percent_over_r²SCAN": -9.2}, "HSE06": {"eV": 14.3, "percent_over_r²SCAN": 2.1}, "with_other_settings": {"r²SCAN on four k-points": {"eV": 13.97, "percent_over_r²SCAN": -0.2}}, "the_methods_agree_on_its_sign": true}, "energy_stored_in_the_relaxed_damage": {"r²SCAN": {"eV": 6.05}, "PBEsol": {"eV": 5.36, "percent_over_r²SCAN": -11.3}, "RPBE": {"eV": 5.58, "percent_over_r²SCAN": -7.8}, "HSE06": {"eV": 6.1, "percent_over_r²SCAN": 0.9}, "with_other_settings": {"r²SCAN on four k-points": {"eV": 5.97, "percent_over_r²SCAN": -1.3}}, "the_methods_agree_on_its_sign": true}, "spin": "In r²SCAN, a start from parallel moments on the atoms around the damage finds no lower state with spin."}, "projectiles_from_r²SCAN's_threshold_for_any_damage": {"about": "The least energy with which each could hand a free atom of this element 16.4 eV, in one head-on collision. These aren't a real ion's thresholds: it loses energy on its way in and pushes on several atoms at once, but in a compound can hand on more by way of another element's atom.", "ions_eV": {"H": 475.0, "He": 126.0, "B": 52.1, "F": 33.7, "Ar": 21.4, "As": 17.2, "Xe": 16.5}, "electron_keV": 556.0}, "structures": {"about": "Lengths are in Å, positions are Cartesian, and atoms are counted from 0.", "primitive_cell": {"symbols": ["In", "P"], "cell": [[0.0, 2.951, 2.951], [2.951, 0.0, 2.951], [2.951, 2.951, 0.0]], "positions": [[5.9021, 2.951, 2.951], [1.4755, 1.4755, 1.4755]]}, "struck_atom_of_the_primitive_cell": 0, "supercell_in_primitive_vectors": [[-5, 2, 2], [-2, 5, -1], [2, 1, -5]], "struck_atom_of_the_supercell": {"number": 0, "starts_at": [20.657, -8.853, 0.0]}, "supercell_after_the_kick_of_17.2_eV": {"symbols": ["In", "P", "In", "P", "In", "P", "In", "P", "In", "P", "In", "P", "In", "P", "In", "P", "In", "P", "In", "P", "In", "P", "In", "P", "In", "P", "In", "P", "In", "P", "In", "P", "In", "P", "In", "P", "In", "P", "In", "P", "In", "P", "In", "P", "In", "P", "In", "P", "In", "P", "In", "P", "In", "P", "In", "P", "In", "P", "In", "P", "In", "P", "In", "P", "In", "P", "In", "P", "In", "P", "In", "P", "In", "P", "In", "P", "In", "P", "In", "P", "In", "P", "In", "P", "In", "P", "In", "P", "In", "P", "In", "P", "In", "P", "In", "P", "In", "P", "In", "P", "In", "P", "In", "P", "In", "P", "In", "P", "In", "P", "In", "P", "In", "P", "In", "P", "In", "P", "In", "P", "In", "P", "In", "P", "In", "P", "In", "P", "In", "P", "In", "P", "In", "P", "In", "P", "In", "P", "In", "P", "In", "P", "In", "P"], "cell": [[11.8041, -8.8531, -8.8531], [11.8041, -8.8531, 8.8531], [-11.8041, -8.8531, 8.8531]], "positions": [[20.59, -9.13, 0.26], [16.2, -10.22, -1.56], [20.61, -11.41, 2.65], [16.32, -13.13, 1.43], [20.68, -14.67, 5.83], [15.73, -17.04, 4.96], [23.58, -11.78, 5.87], [19.37, -13.01, 4.32], [20.64, -17.69, 8.82], [16.27, -19.29, 7.44], [14.75, -5.9, -2.98], [10.33, -7.35, -4.44], [14.71, -8.84, 0.0], [10.32, -10.34, -1.48], [17.76, -5.93, -0.02], [13.27, -7.36, -1.49], [14.71, -11.81, 2.93], [10.34, -13.3, 1.49], [17.58, -8.71, 3.11], [13.25, -10.31, 1.47], [14.69, -14.47, 5.92], [10.33, -16.24, 4.44], [17.75, -11.8, 5.88], [13.11, -13.11, 4.44], [20.7, -8.86, 5.91], [16.22, -10.36, 4.43], [14.78, -17.69, 8.77], [10.32, -19.17, 7.41], [17.71, -14.78, 8.83], [13.3, -16.16, 7.34], [20.64, -11.8, 8.84], [16.27, -13.2, 7.43], [14.75, -20.64, 11.78], [10.29, -22.04, 10.33], [11.78, -5.91, -0.02], [7.39, -7.34, -1.55], [8.85, -11.82, 2.96], [4.43, -13.32, 1.52], [11.77, -8.84, 2.94], [7.38, -10.34, 1.47], [14.75, -5.9, 2.95], [10.3, -7.37, 1.46], [8.87, -14.82, 5.98], [4.43, -16.22, 4.43], [11.67, -11.7, 5.92], [7.41, -13.32, 4.47], [14.74, -8.85, 5.92], [10.24, -10.25, 4.42], [17.69, -5.89, 5.92], [13.28, -7.39, 4.41], [11.78, -14.79, 8.84], [7.44, -16.37, 7.5], [14.74, -11.78, 8.88], [10.3, -13.27, 7.41], [17.71, -8.84, 8.86], [13.26, -10.32, 7.38], [11.87, -17.66, 11.8], [3.99, -24.07, 12.65], [14.79, -14.74, 11.78], [10.31, -16.28, 10.34], [5.88, -8.88, 2.94], [1.5, -10.3, 1.44], [8.79, -5.94, 2.94], [4.43, -7.39, 1.45], [11.7, -3.07, 2.93], [7.36, -4.43, 1.46], [5.92, -11.82, 5.91], [1.47, -13.26, 4.41], [8.79, -8.81, 5.93], [4.43, -10.35, 4.44], [11.81, -5.91, 5.9], [7.31, -7.38, 4.43], [8.83, -11.8, 8.87], [4.45, -13.33, 7.36], [11.8, -8.84, 8.87], [7.36, -10.32, 7.4], [14.76, -5.92, 8.87], [10.32, -7.37, 7.38], [8.89, -14.76, 11.79], [4.43, -16.24, 10.3], [11.81, -11.82, 11.8], [7.38, -13.3, 10.34], [14.74, -8.83, 11.82], [10.34, -10.34, 10.33], [11.87, -14.77, 14.78], [7.41, -16.22, 13.3], [5.9, -2.93, 2.94], [1.46, -4.44, 1.47], [8.88, -0.01, 2.94], [4.41, -1.44, 1.49], [2.98, -8.86, 5.92], [-1.45, -10.26, 4.37], [5.87, -5.88, 5.9], [1.55, -7.36, 4.43], [8.9, -2.92, 5.88], [4.42, -4.4, 4.42], [2.95, -11.85, 8.8], [-1.47, -13.25, 7.37], [5.89, -8.83, 8.88], [1.47, -10.33, 7.36], [8.88, -5.88, 8.87], [4.43, -7.35, 7.41], [11.83, -2.96, 8.83], [7.42, -4.41, 7.35], [5.9, -11.82, 11.8], [1.47, -13.31, 10.3], [8.88, -8.85, 11.8], [4.44, -10.4, 10.27], [11.77, -5.84, 11.8], [7.41, -7.36, 10.33], [8.9, -11.86, 14.75], [4.42, -13.28, 13.28], [11.78, -8.85, 14.75], [7.47, -10.4, 13.24], [8.88, -14.77, 17.71], [4.43, -16.24, 16.23], [5.93, 2.94, 2.98], [1.45, 1.5, 1.5], [2.91, -2.96, 5.9], [-1.42, -4.47, 4.44], [5.96, 0.06, 5.87], [1.46, -1.47, 4.43], [0.03, -8.85, 8.88], [-4.42, -10.3, 7.37], [3.0, -5.91, 8.97], [-1.44, -7.38, 7.39], [5.78, -2.98, 8.6], [1.51, -4.45, 7.44], [2.84, -9.17, 11.8], [-1.48, -10.35, 10.31], [6.15, -5.67, 11.76], [1.51, -7.44, 10.4], [2.94, -11.81, 14.77], [-1.54, -13.37, 13.28], [6.02, -9.02, 14.8], [1.29, -10.52, 13.32], [5.91, -11.88, 17.76], [1.49, -13.31, 16.24], [-0.01, -2.96, 8.86], [-4.4, -4.45, 7.38], [0.03, -5.91, 11.83], [-4.41, -7.38, 10.34], [0.02, -8.84, 14.77], [-4.41, -10.32, 13.27]]}}, "run_times": ["r²SCAN relaxation of the crystal's own cell in VASP (2 atoms): 157 s on 16 vCPUs (AMD EPYC).", "r²SCAN relaxation in VASP (144 atoms): 1,391 s on 32 vCPUs (AMD EPYC).", "a leg of a r²SCAN trajectory in VASP, 25 runs (144 atoms): 2,210 to 7,483 s each on 32 vCPUs (AMD EPYC, Intel Xeon).", "r²SCAN relaxation after a trajectory, in VASP (144 atoms): 2,381 s on 32 vCPUs (AMD EPYC).", "single points in VASP (r²SCAN, PBEsol, RPBE), 3 runs (144 atoms): 626 to 1,194 s each on 32 vCPUs (AMD EPYC).", "single point in VASP (r²SCAN), 4 runs (144 atoms): 1,582 to 3,046 s each on 32 vCPUs (AMD EPYC, Intel Xeon).", "single points in VASP (r²SCAN, HSE06), 3 runs (144 atoms): 11,129 to 14,130 s each on 32 vCPUs (AMD EPYC, Intel Xeon).", "r²SCAN single point in VASP, with Bader's charges by critic2 (144 atoms): 715 s on 32 vCPUs (AMD EPYC)."]}